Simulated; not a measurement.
{"formula": "KHgSb", "space_group": "P6_3/mmc", "property": "electron–phonon coupling and superconductivity", "method": {"name": "An attempt at harmonic phonons and their coupling to the electrons by linear response in r²SCAN, without spin–orbit coupling, and then at the isotropic Eliashberg equations, with an assumed μ* of 0.13, the conventional value (arXiv:cond-mat/9604124), which we take at the phonons' root mean square energy", "program": "dft"}, "notes": ["The DFT code relaxed the crystal again in r²SCAN, where its volume is 3.8% larger and its cell's proportions change by 3%. Linear response gave its harmonic phonons and their coupling to the electrons, on a mesh that stands for a supercell 15 Å wide. The electrons' smearing of 0.4 eV, with which the phonons were calculated, can hide a weak charge-density wave. For the sums over the Fermi surface, the phonons and their coupling were interpolated onto a much denser mesh.", "Spin–orbit coupling is left out, which may matter with Hg.", "The second relaxation and the linear response have no dispersion forces.", "The remaining notes are on the crystal's structure and ground state.", "The ground state's two gaps alone don't show whether spin–orbit coupling has inverted the bands."], "caution": "Some of these results are doubtful; see the notes after them.", "values": {"electron_phonon_coupling_lambda": null, "superconducting_temperature_K": null}, "structure": {"cell": {"a": 4.823, "c": 9.941}, "sites": [["K", "2a", 0, 0, 0], ["Hg", "2c", "1/3", "2/3", 0.25], ["Sb", "2d", "1/3", "2/3", 0.75]], "relaxed_in": "r²SCAN+rVV10", "starting_structure": "a calculated one from the Materials Project"}, "ground_state": {"method": "r²SCAN+rVV10", "program": "dft", "energy_above_hull_meV_per_atom": 0, "magnetic_order": "none"}, "notes_on_the_results": {"notes": ["With spin–orbit coupling the ground state has a gap, so the real crystal may be no metal, though it's calculated as one here.", "No value is given. It is a semimetal or a poor metal, with a plasma energy of 0.7 eV in r²SCAN, whose few carriers depend too much on the functional and the mesh.", "The run's numbers follow all the same. They may be far off.", "Coupling: λ = 0.09, with 0.04 states per eV per atom at r²SCAN's Fermi level. The phonons that couple have a logarithmic mean of 8.3 meV and a root mean square of 13.3 meV, so λ⟨ω²⟩ = 15 meV². That product goes inversely as the mass of the atoms that move, so it weighs light atoms most, and compares the strength of scattering only between crystals of like masses. The highest phonon is 20.0 meV.", "Phonons under 14.5 meV give half of λ. By wavevector, the 1% of the zone that couples most strongly gives half. The three lowest of the 18 branches give 16%. By the atoms that move, K gives 0.02, Hg gives 0.03 and Sb gives 0.04.", "Transition: the isotropic Eliashberg equations give none down to 0.1 K with an assumed repulsion of μ* = 0.13, or even 0.10.", "The coupling makes the electrons 1 + λ = 1.09 times as heavy, and with that their heat capacity over the temperature is γ = 0.30 mJ/(mol K²) per formula unit. The bands alone give a plasma energy of E = 0.7 eV and a Fermi speed of v = 0.41 × 10⁶ m/s, in the mean over directions. With no isotropic transition, no gap, penetration depth or coherence length is given.", "With an eighth of the points on the mesh for the Fermi surface, λ comes out 2% higher. The full mesh's density of states is within 3% of the converged one. The phonons' own mesh wasn't refined. At q = (0.5, 0, 0) and q = (0.5, 0, 0.5) in the reciprocal axes of the cell that is given, where a distortion would double the primitive cell, the phonons are merely interpolated, so an instability there could be missed. Correcting the interpolated phonons on a finer mesh of k-points moves λ by an estimated 16%, so it is rougher than usual.", "The remaining notes are on the crystal's structure and ground state.", "The ground state's bands, in r²SCAN+rVV10, touch or overlap only slightly, and that functional can close a real gap."], "on_the_method": {"known_error": "In our tests on 39 superconductors it gave 0.3 to 5.5 times the measured transition temperature, and typically 1.3 times, on 20 its λ was typically 1.5 times the value inferred from experiment, and a few metals that hardly superconduct, or don't, got transitions of up to 12 K. Those runs had passed the checks that this one failed."}}, "run_times": {"this_property": ["r²SCAN single point, 3 runs (6 atoms): from 7 s (75 k-points) to 13 s (500 k-points) on 4 vCPUs (AMD EPYC), summing to 28 s.", "r²SCAN relaxation (6 atoms, 108 k-points, 5 steps): 13 s on 4 vCPUs (AMD EPYC).", "r²SCAN DFPT electron–phonon coupling with its ground state, Boltzmann resistivity and Eliashberg equations (6 atoms, 144 k-points, 18-point q-mesh, 3,888-point fine k- and q-mesh): 23 min on 60 vCPUs (Intel Xeon).", "Together these used 23 vCPU-hours."]}}